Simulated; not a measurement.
{"formula": "Li2BaCd2Ge2", "space_group": "R-3m", "property": "Bader charges", "method": {"name": "r²SCAN, with Bader's analysis of the density", "program": "our DFT code", "known_error": "In our tests on over 100 crystals, our DFT code's and VASP's mean charges of an element differed by 0.01 e in the median, and by about 0.3 e at most, in perchlorates, where our DFT code's match a calculation with all the electrons."}, "notes": ["A Bader charge is not an oxidation state: in a salt it's usually smaller, and in an alloy it also counts how the atoms share the space.", "Our own script averages the atoms' charges, and gives any maximum of the density on a bond between two like atoms of a non-metal or metalloid to those atoms.", "Electrons between the atoms, as in an electride, count as an atom's unless the density has a maximum there."], "values": {"mean_charges_e": {"Li": 0.86, "Ba": 1.28, "Cd": -0.26, "Ge": -1.25}, "mean_basin_volumes_Å3": {"Li": 3.9, "Ba": 29.2, "Cd": 27.5, "Ge": 34.2}}, "structure": {"cell": {"a": 4.6, "c": 26.249}, "sites": [["Li", "6c", 0, 0, 0.1429], ["Ba", "3a", 0, 0, 0], ["Cd", "6c", 0, 0, 0.4378], ["Ge", "6c", 0, 0, 0.2474]], "relaxed_in": "r²SCAN", "starting_structure": "a calculated one from the Open Quantum Materials Database"}, "ground_state": {"method": "r²SCAN", "program": "our DFT code", "energy_above_hull_meV_per_atom": 0, "magnetic_order": "none"}, "run_times": {"this_property": ["Our DFT code, r²SCAN single point with Bader charges (7 atoms, 578 k-points): 16 s on 4 vCPUs (AMD EPYC)."]}}